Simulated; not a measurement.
{"formula": "LiCl", "space_group": "Fm-3m", "property": "Bader charges", "method": {"name": "r²SCAN, with Bader's analysis of the density", "program": "our DFT code", "known_error": "In our tests on over 100 crystals, our DFT code's and VASP's mean charges of an element differed by 0.01 e in the median, and by about 0.3 e at most, in perchlorates, where our DFT code's match a calculation with all the electrons."}, "notes": ["A Bader charge is not an oxidation state: in a salt it's usually smaller, and in an alloy it also counts how the atoms share the space.", "Our own script averages the atoms' charges, and gives any maximum of the density on a bond between two like atoms of a non-metal or metalloid to those atoms.", "The remaining notes are on the crystal's structure and ground state.", "The gap of a halide in r²SCAN is typically 25 to 35% too narrow, by our tests."], "values": {"mean_charges_e": {"Li": 0.91, "Cl": -0.91}, "mean_basin_volumes_Å3": {"Li": 3.6, "Cl": 29.8}}, "structure": {"cell": {"a": 5.113}, "sites": [["Li", "4a", 0, 0, 0], ["Cl", "4b", 0.5, 0.5, 0.5]], "relaxed_in": "r²SCAN", "starting_structure": "a measured one from the Crystallography Open Database"}, "ground_state": {"method": "r²SCAN", "program": "our DFT code", "energy_above_hull_meV_per_atom": 0, "magnetic_order": "none"}, "run_times": {"this_property": ["Our DFT code, r²SCAN single point with Bader charges (2 atoms, 10×10×10 k-mesh): 2 s on 4 vCPUs (AMD EPYC)."]}}